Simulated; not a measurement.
{"formula": "TlVI3", "space_group": "C2/c", "property": "magnetic ground state among collinear orders", "method": {"name": "r²SCAN+U+rVV10 (U = 1 eV on V)", "program": "dft", "known_error": "On oxides and halides with a U in our tests, it told rightly whether a magnet has a net moment or is an antiferromagnet in 158 of 184, missed measured ordered moments by 0.3 μB on average, and gave an order to 10 of 11 that really have none. Its competing phases and elements may have used any of our builds. Put on one zero, their energies agreed within 0.13 meV per atom in nine of ten, but about one magnetic run in fifty ended in another state."}, "notes": ["The moments are spins alone, and a site's is that within a sphere whose radius is about 0.4 of its atom's shortest bond.", "The values with spin–orbit coupling rest on a further run, with no atom moved and the spins started along c. All the others leave it out.", "In our tests on five chlorides and bromides, the gap in r²SCAN with a U was up to 1.5 eV too narrow.", "With spin–orbit coupling a gap in r²SCAN+U+rVV10 is usually too narrow, so it needn't be nearer the real one than the gap without."], "caution": "Some of these results are doubtful; see the notes after them.", "values": {"magnetic_order": "antiferromagnetic", "kind_of_order_is_decided_in_this_method": true, "net_moment_μB_per_formula_unit": 0.0, "site_moments_μB": {"V": [2.65, -2.65]}, "with_spin_orbit": {"sizes_of_spin_moments_μB": {"V": 2.65}}, "without_it_on_the_same_k_points": {"sizes_of_spin_moments_μB": {"V": 2.65}}, "list_of_orders_from_another_structure_or_filling": [{"order": "the ground state's order (spins opposed in all of the V–V pairs at 3.52 Å and half at 7.74 Å)", "energy_meV_per_magnetic_atom": -43}, {"order": "spins opposed in all of the V–V pairs at 3.52 Å and none at 7.74 Å", "energy_meV_per_magnetic_atom": -43}, {"order": "spins opposed in all of the V–V pairs at 3.52 Å and all at 7.74 Å", "energy_meV_per_magnetic_atom": -42}, {"order": "spins opposed in half of the V–V pairs at 3.52 Å and half at 7.74 Å", "energy_meV_per_magnetic_atom": -23}, {"order": "parallel spins", "energy_meV_per_magnetic_atom": 0}]}, "structure": {"cell": {"a": 7.641, "b": 14.013, "c": 6.858, "beta": 105.14}, "sites": [["Tl", "4e", 0, 0.2822, 0.25], ["V", "4a", 0, 0, 0], ["I", "4e", 0, 0.8341, 0.25], ["I", "8f", 0.2318, 0.4211, 0.669]], "relaxed_in": "r²SCAN+U+rVV10 (U = 1 eV on V)", "starting_structure": "a calculated one from the Alexandria database"}, "ground_state": {"method": "r²SCAN+U+rVV10", "program": "dft", "energy_above_hull_meV_per_atom": 36}, "notes_on_the_results": {"notes": ["By their coarse meshes of k-points, the list's energies can be several meV off.", "The runs in the list of orders had another structure, spin state or filling of the orbitals than the ground state, so their energies don't measure the coupling of its spins.", "The crystal's relaxation began in space group C2/m with 10 atoms in the primitive cell, and didn't keep that symmetry.", "Another structure of this formula, one built by analogy with a form of TlMnI₃, in space group Pnma, lies 33 meV per atom below the crystal.", "Spins are opposed in all of the V–V pairs at 3.43 Å. The spins form alternating (011) layers, 3.0 Å apart.", "This is the lowest state found from 11 collinear starts. The list's distances and energies, per V, are from rougher runs with fewer k-points, on the structure to which parallel spins first relaxed. With the two compared states relaxed and with the full k-points, this state lies 52 meV per V below parallel spins. The list leaves out further states, from −22 up.", "Parallel spins gain 32 meV per V by a distortion that changes the crystal's symmetry, to which an opposed order led, and the comparison allows for that.", "The ground state's band edges weren't searched for again with spin–orbit coupling, so its gap with that may be too wide."]}}